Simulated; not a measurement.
{"formula": "Mg2Pd4CuSb", "space_group": "R-3m", "property": "orbital make-up of the electronic states", "method": {"name": "r²SCAN, with Löwdin's projections of the states", "program": "our DFT code", "known_error": "In our tests on 61 crystals, our DFT code and VASP agreed within 0.05 eV on a centre and 1 point on a share nine times in ten, but another choice of orbitals often changes a share by 10 to 60% of itself, and typically moves a centre by 0.1 eV, or by 0.3 for an early metal's d and 0.7 for a metal's p."}, "notes": ["Our DFT code projects the states on free atoms' orbitals, made orthogonal by Löwdin's method, and our own script averages over energy, so counts and shares are approximate.", "A shell's centre is the mean energy of the middle 80% of its filled states, over all its element's atoms, and its marks are the means around their 10% and 90% points. Its count includes its share of the bonds, so a formally empty shell has one too.", "Energies are from the Fermi level, and states are counted down to −12 eV, or −17 for Sb 5s and Sb 5p. A shell may have gaps between its marks, so its centre is a mean and needn't be a level. Weight in a distant band can pull a mark far out, and the centre too.", "Densities of states are of both spins, and are converged to about 5%, except beside narrow peaks and in dips. Those at the Fermi level are averaged over about 0.1 eV, so beside a steep edge they take in its tail.", "The rest of the states lies in shells that aren't named, such as most elements' outer s, or in no orbital, as between the atoms. Most metals' empty p shells aren't projected on, so their neighbours' counts and shares take in part of that weight.", "These states are calculated without spin–orbit coupling, which would split Sb 5p."], "values": {"filled_shells": {"Pd 4d": {"electrons_per_atom": 9.6, "centre_eV": -3.18, "lower_mark_eV": -4.8, "upper_mark_eV": -1.5}, "Cu 3d": {"electrons_per_atom": 9.8, "centre_eV": -2.18, "lower_mark_eV": -3.7, "upper_mark_eV": -1.4}, "Sb 5s": {"electrons_per_atom": 1.6, "centre_eV": -10.28, "lower_mark_eV": -11.5, "upper_mark_eV": -2.8}, "Sb 5p": {"electrons_per_atom": 3.7, "centre_eV": -4.24, "lower_mark_eV": -6.5, "upper_mark_eV": -0.5}}, "states_at_the_fermi_level_per_eV_per_atom": 0.32, "mean_states_per_eV_per_atom_in_ranges_from_the_fermi_level": {"−1.5 to 0 eV": 0.58, "−0.3 to 0 eV": 0.4, "0 to 0.3 eV": 0.28, "0 to 1.5 eV": 0.27}, "shares_at_the_fermi_level_percent": {"Pd 4d": 36, "Sb 5p": 22, "Cu 3d": 4, "Sb 5s": 2, "the rest": 35}, "states_at_the_fermi_level_per_eV_per_atom_of_its_element": {"Pd 4d": 0.23, "Cu 3d": 0.1, "Sb 5s": 0.058, "Sb 5p": 0.58}}, "structure": {"cell": {"a": 4.436, "c": 22.037}, "sites": [["Mg", "6c", 0, 0, 0.2557], ["Pd", "6c", 0, 0, 0.1213], ["Pd", "6c", 0, 0, 0.374], ["Cu", "3a", 0, 0, 0], ["Sb", "3b", 0, 0, 0.5]], "relaxed_in": "r²SCAN", "starting_structure": "a calculated one from the Alexandria database"}, "ground_state": {"method": "r²SCAN", "program": "our DFT code", "energy_above_hull_meV_per_atom": 46, "magnetic_order": "none"}, "notes_on_the_results": {"notes": ["Within 1.5 eV of the Fermi level the density of states, per eV and atom and averaged over about 0.1 eV, is highest (1.71) at the lower end of that range. Within 1.5 eV of the Fermi level it is lowest (0.25) at the upper end of that range."]}, "run_times": {"this_property": ["Our DFT code, r²SCAN single point with density of states (8 atoms, 9×9×9 k-mesh, 17×17×17 k-mesh for the density of states): 23 s on 16 vCPUs (AMD EPYC)."]}}